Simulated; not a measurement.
{"formula": "BaZnGe", "space_group": "P6_3/mmc", "property": "optical response and colour of a metal", "method": {"name": "r²SCAN", "program": "dft", "known_error": "In our tests on 21 metals, its reflectance near 633 nm missed the measured one by 4 percentage points in the median, but by 19 to 28 in copper, TiN and AuAl₂, and in an earlier test by 38 in VN."}, "notes": ["The spectrum is that of independent particles, without local fields or spin–orbit coupling. The free electrons' damping isn't calculated, but taken as 0.1 eV. The transitions between bands are smeared by 0.1 eV, and their lifetimes, which would smooth peaks and dips, are left out.", "A reflectance is a flat surface's at normal incidence, and the colour is that of its mirror reflection in daylight. They and ε are means over polarisations. The film is free-standing and has that mean ε, and the sunlight is AM1.5G. The sphere is far smaller than the wavelength, and a value for a range is a mean over photon energy. The dip is the lowest clear local minimum from 390 to 750 nm, and its place is only rough.", "The lowest plasmon is taken as the first energy at which ε₁ rises through zero with an ε₂ under 2, or under 5 if that zero is sharp. The strongest peak of energy loss can lie far higher. Over 8 eV ε₁ often grazes zero, so the plasmon can be many eV wide, and another zero could have counted. Its energy hasn't been tested against measurement.", "The remaining notes are on the crystal's structure and ground state.", "A crystal with this formula and space group has been made, but this one began from another, predicted structure, and needn't have the same arrangement of atoms."], "structure": {"cell": {"a": 4.411, "c": 19.625}, "sites": [["Ba", "2a", 0, 0, 0], ["Ba", "2b", 0, 0, 0.25], ["Zn", "4f", "1/3", "2/3", 0.1247], ["Ge", "4f", "1/3", "2/3", 0.6247]], "relaxed_in": "r²SCAN", "starting_structure": "a calculated one from the Alexandria database"}, "values": {"unscreened_plasma_energy_of_free_electrons_eV": 1.57, "least_unscreened_plasma_energy_over_polarisations_eV": 0.89, "polarisation_of_plasmon_and_onset": "across c", "lowest_plasmon_eV": 10.62, "interband_onset_eV": null, "reflectance_percent": {"450 nm": 35, "550 nm": 35, "633 nm": 48, "650 nm": 49}, "permittivity_at_633_nm": {"ε1": -0.62, "ε2": 14}, "dip_in_reflectance": {"wavelength_nm": 520, "reflectance_percent": 33}, "interband_ε2": {"0.5 eV": 7.7, "0.75 eV": 9.5, "1 eV": 9.7, "1.25 eV": 20, "1.5 eV": 23, "2 eV": 13, "3 eV": 14, "5 eV": 7.1}, "plasmonic_quality_−ε1/ε2_at_633_nm": 0.04, "colour_CIELAB": {"L*": 68, "a*": 11, "b*": 2, "C*": 11}, "sunlight_absorbed_by_an_opaque_piece_percent": 56, "daylight_through_a_10_nm_film_percent": 42, "width_of_hyperbolic_range_eV": 0.0, "absorption_of_a_small_sphere_in_water_um2_per_um3": {"400 to 700 nm": 14, "700 to 1350 nm": 4.1}, "mean_interband_ε2_from_800_to_2500_nm": 14}, "ground_state": {"method": "r²SCAN", "program": "dft", "energy_above_hull_meV_per_atom": 0, "magnetic_order": "none"}, "notes_on_the_results": {"notes": ["The free electrons' plasma energy is 1.57 eV (1.8 across c and 0.9 along c). The plasmon is given for light polarised across c, where the crystal conducts best. That polarisation's ε₁ first rises through zero at 0.34 eV, but with an ε₂ of 23 that is too damped to count as a plasmon. The lowest zero that is sharp, or has little loss, is the plasmon at 10.62 eV.", "Up to 8 eV, the mean ε₂ of the transitions between bands has local peaks of 24 at 1.4 eV and 15 at 3.1 eV. For light polarised across c, the ε₂ of the transitions between bands is already over 1 at 0.3 eV, the lowest energy that is looked at, so no onset is given. A clear window, in which it stays under 1 just above the plasmon, is looked for only where the plasmon lies under 5 eV.", "At 633 nm, by axis, ε is −3.6 + 17i across c and 5.3 + 7.9i along c. Depending on the polarisation, it reflects 56% across c and 32% along c, a contrast of 24 points.", "Between 0.5 and 5 eV, a small sphere of it in water absorbs with its most prominent peak at 2.17 eV, where its cross-section for each volume is 18 μm² per μm³ and ε is −0.02 + 10i for the polarisation that absorbs most. By 5 eV that cross-section has risen further, to 79. The sphere's plasmon needs ε₁ near −3.5 and a small ε₂.", "From 3.19 eV to 4.81 eV, ε₁ is negative for one polarisation and positive for another, and that is the widest of several such stretches. But to count as hyperbolic it has to be larger in size than ε₂ in both, and no such range is 0.05 eV wide. Within that stretch it comes nearest at 4.24 eV, where ε is −3.8 + 7.7i across c and 7.1 + 12i along c."]}, "run_times": {"this_property": ["r²SCAN single point with independent-particle optics (12 atoms, 300 k-points, 184 bands, k·p interpolation between the k-points): 1.7 min on 4 vCPUs (AMD EPYC)."]}}